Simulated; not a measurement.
{"property": "hyperfine couplings of a paramagnetic defect, as ESR and ENDOR would see them", "host": "rock-salt MgO", "formula": "MgO", "defect": "F on a site of O next to a vacancy of Mg", "symbol": "F_O–v_Mg", "charge": 1, "spin_S": "1", "method": "Every coupling is calculated by DFT, and not measured, in the plane-wave PAW program VASP 6.6.1 (a patched build), with the tensors as in Szász, Hornos, Marsman and Gali (Phys. Rev. B 88, 075202). Each is under its method's name: the screened hybrid HSE06; DD-PBE0, an unscreened hybrid with a share of 1/ε∞ = 0.333 of exact exchange (with ε∞ from r²SCAN in our DFT code); the meta-GGA r²SCAN; or the GGA PBEsol. With less exact exchange a trapped carrier tends to spread further. The cell has 160 sites, on r²SCAN's lattice from our DFT code, with the Γ point alone, a cutoff of 405 eV and the PAW files F, Mg_pv and O. The starting structure and the spin came from an earlier search over sites, shapes and spins, in r²SCAN and HSE06 in our DFT code. HSE06 relaxed it at that spin, aiming at forces under 0.05 eV/Å. Each method was then made self-consistent at that one structure and spin, from HSE06's orbitals. The contact term includes VASP's perturbative term for the core's polarisation at F and O, which VASP finds with a GGA's potential in every method. It leaves out the frozen core's polarisation at Mg. No zero-field splitting is given, since this method can't give one for spins on heavier atoms or on separate anions. The calculation is scalar-relativistic, with no spin–orbit coupling, and so has no g shift and no orbital term. It has no vibrations either. Nuclear spins, moments and abundances are from EasySpin's table, after Stone (IAEA INDC(NDS)-0658 and 0650).", "lab_check": "For nuclei other than transition-metal guests' own, the method passed its check against 73 measured couplings of 45 centres: HSE06's median error in a coupling's size was 7%, with 65 within 30%. DD-PBE0's was 7%, r²SCAN's 10% and PBEsol's 19%. HSE06's median error in 16 measured quadrupole couplings' sizes was 8%, and 58 of 71 centres had the point group of their source's model. Signs weren't checked, and many of the measured values were read from abstracts or from others' tables. Another 8 measured centres have no finished calculation.", "known_error": "In tests in HSE06 on a few centres, the largest coupling of the atom with the most spin changed by up to 7% in a cell twice as large (5 centres, in SiC, AlN, Si₃N₄ and HfO₂), by up to 3% with a higher cutoff and finer grids (9 centres), and by under 1% when relaxed further (10). In the first two of those tests, weaker couplings changed by up to 11% and 6%. All of those were at the Γ point. For five more centres in smaller cells of InGaZnO₄, In₂O₃ and ZnO, three of them at a mean-value point, the higher cutoff and finer grids changed none by over 4%. In narrower gaps the spin reaches further, and the errors are larger: for Se⁺ in Si, in PBEsol, 512 sites on a mesh changed the nearest Si's coupling by about 20%, and a weaker one by over a factor of two. Each PAW file was tested on a few small radicals or free ions, against all-electron X2C in PySCF in the same functional, with the coupling's operator by our own code. Each isotope below has VASP's error in a for the worst test with s-like spin, and for the worst with pure p or d spin, whose a comes from polarisation alone, where there was such a test. Those errors are percentages of the all-electron HSE06 value, and a positive one lies on the side away from zero. With p or d spin, much of r²SCAN's and PBEsol's difference from HSE06 in a is this error in the core's treatment, so b and the atoms' spins compare the functionals more fairly. The field gradients weren't tested in that way. Quadrupole couplings of B, Zn, Ga, Ge and In may be somewhat off. Searching 61 defects again, with three times the random moves, found a lower state at 7 of their 183 stable charges (4%).", "definitions": "Couplings are for H = S·A·I, with the state's whole spin S, and include the sign of the isotope's magnetic moment. The isotropic part a is the contact term. The axial part b is half of the dipolar principal value of largest size, so an axial tensor has a + 2b along its axis and a − b across it. At g = 2, 28.0 MHz splits a line by 1 mT. Vzz is the electric field gradient's principal value of largest size, and η is |Vxx − Vyy|/|Vzz|. In the methods other than HSE06, b and Vzz are from the principal values whose axes lie nearest to HSE06's. An atom's spin is the net spin, in electrons, of all the space that is nearer to it than to any other atom, so a vacancy's is shared among its neighbours. The parts by angular momentum are those within its PAW sphere, which misses much of a diffuse orbital and can take in some of a neighbour's. Places are in Å from the defect's middle. They and the axes are in the Cartesian frame of the primitive cell below. A small v is a vacancy.", "notes": ["DD-PBE0 gathers the spin more tightly, and has a force of 0.3 eV/Å at this structure. In a host that screens so weakly HSE06 can still spread a hole too far."], "structure_in_HSE06": {"in_words": "One F lies on a 6-fold site of O, with 5 Mg at 2.08 to 2.20 Å. A 6-fold site of Mg is empty, 2.22 Å from the F.", "atoms_as_element_x_y_z_spin": ["F 0.00 1.11 0.01 0.00", "Mg 0.00 3.19 -0.02 0.00", "O 0.00 -3.21 0.00 0.77", "O 0.00 -1.10 2.09 0.74", "Mg 0.00 1.03 2.14 0.00", "Mg 2.17 0.95 -0.01 0.00", "Mg -2.17 0.95 -0.01 0.00", "O 2.20 -1.11 0.01 0.11", "O -2.20 -1.11 0.01 0.11", "Mg 0.00 0.93 -2.18 0.00", "O 0.00 -1.11 -2.24 0.02", "O 0.00 3.09 2.08 0.00", "O -2.09 3.07 -0.01 0.00", "O 2.09 3.07 -0.01 0.00", "O 0.00 3.07 -2.10 0.00", "Mg -2.04 -1.11 -2.06 0.00", "Mg 2.04 -1.11 -2.06 0.00", "O 2.07 0.98 2.07 0.00", "O -2.07 0.98 2.07 0.00"]}, "spin_on_all_atoms_by_element": {"HSE06": {"F": 0.0, "Mg": -0.04, "O": 2.04}, "DD-PBE0": {"F": 0.0, "Mg": -0.03, "O": 2.03}, "r²SCAN": {"F": 0.0, "Mg": -0.04, "O": 2.04}, "PBEsol": {"F": 0.0, "Mg": -0.02, "O": 2.02}}, "isotopes": {"¹⁹F": {"I": "1/2", "γ/2π_MHz/T": 40.078, "natural_abundance_percent": 100.0, "tests_on_radicals": {"with s-like spin": {"all_electron_a_in_HSE06_MHz": 999, "VASP's_error_percent": {"HSE06": -1, "r²SCAN": 7, "PBEsol": 0}}, "with pure p spin": {"all_electron_a_in_HSE06_MHz": 153, "VASP's_error_percent": {"HSE06": 32, "r²SCAN": 205, "PBEsol": 59}}, "VASP's_error_in_b_in_HSE06_percent": 1}}, "¹⁷O": {"I": "5/2", "γ/2π_MHz/T": -5.774, "Q_barn": -0.0256, "natural_abundance_percent": 0.038, "tests_on_radicals": {"with s-like spin": {"all_electron_a_in_HSE06_MHz": -275, "VASP's_error_percent": {"HSE06": 3, "r²SCAN": 15, "PBEsol": 6}}, "with pure p spin": {"all_electron_a_in_HSE06_MHz": -58.8, "VASP's_error_percent": {"HSE06": 5, "r²SCAN": 69, "PBEsol": 19}}, "VASP's_error_in_b_in_HSE06_percent": 2}}, "²⁵Mg": {"I": "5/2", "γ/2π_MHz/T": -2.608, "Q_barn": 0.199, "natural_abundance_percent": 10.0, "tests_on_radicals": {"with s-like spin": {"all_electron_a_in_HSE06_MHz": -177, "VASP's_error_percent": {"HSE06": 0, "r²SCAN": -6, "PBEsol": 0}}, "VASP's_error_in_b_in_HSE06_percent": 1}}}, "about_the_shells": "No symmetry was imposed on the runs. The approximate point group has those of the crystal's operations that keep the nearby atoms within 0.07 Å (0.2 Å in a flexible network, if its bonds match), and the main spins and their couplings within 15%, in HSE06 or on a mesh if one was run. Spins and tensors are averaged over it, since the supercell and its k-point often have less symmetry than the defect. Where they split like nuclei by more than that, the group found is too low. A shell is the nuclei of one element that lie about as far from the defect's middle and whose principal values match within about 5% of the largest, by symmetry or by chance. Its values are their mean, and its place, neighbours and axis are those of one of them. Only the defect's own atoms, those with the most spin and the most strongly coupled are given, and none that lies nearly as close to the defect's image in the next cell. The values are for one frozen structure, whose spin can be gathered on fewer atoms than ESR finds. A real centre that hops or tunnels between like distortions shows their average, and one on another of the host's sites may differ.", "approximate_point_group": "Cs", "shells": [{"nucleus": "¹⁹F", "count": 1, "role": "the defect's own", "place_Å": "0.00 1.11 0.01", "from_the_nearest_atom_with_the_most_spin_Å": 4.32, "neighbours": "5 Mg at 2.08 to 2.20 Å", "spin_on_each_atom": {"HSE06": -0.001, "DD-PBE0": 0.0, "r²SCAN": -0.001, "PBEsol": 0.0}, "spin_in_its_sphere_in_HSE06": {"p": 0.001}, "isotropic_a_MHz": {"HSE06": -3.97, "DD-PBE0": -3.27, "r²SCAN": -3.56, "PBEsol": -2.43}, "core's_part_of_a_in_HSE06_MHz": -0.45, "axial_b_MHz": {"HSE06": 1.74, "DD-PBE0": 2.14, "r²SCAN": 1.16, "PBEsol": 1.06}, "principal_values_in_HSE06_MHz": [-6.04, -5.38, -0.49], "axis_of_b_in_HSE06": "0.00 0.72 -0.69"}, {"nucleus": "¹⁷O", "count": 1, "role": "the one with the most spin in HSE06", "place_Å": "0.00 -3.21 0.00", "neighbours": "5 Mg at 2.12 to 2.23 Å", "spin_on_each_atom": {"HSE06": 0.767, "DD-PBE0": 0.835, "r²SCAN": 0.611, "PBEsol": 0.485}, "spin_in_its_sphere_in_HSE06": {"s": 0.012, "p": 0.615}, "isotropic_a_MHz": {"HSE06": -22.9, "DD-PBE0": -26.0, "r²SCAN": -38.1, "PBEsol": -11.3}, "core's_part_of_a_in_HSE06_MHz": 48.1, "axial_b_MHz": {"HSE06": -56.6, "DD-PBE0": -61.3, "r²SCAN": -44.9, "PBEsol": -32.1}, "principal_values_in_HSE06_MHz": [-136, 34.5, 33.0], "axis_of_b_in_HSE06": "0.00 1.00 -0.02", "quadrupole_coupling_eQVzz/h_MHz": {"HSE06": -14.3, "DD-PBE0": -15.6, "r²SCAN": -10.9, "PBEsol": -7.42}, "η_in_HSE06": 0.02}, {"nucleus": "¹⁷O", "count": 1, "place_Å": "0.00 -1.10 2.09", "from_the_nearest_atom_with_the_most_spin_Å": 2.96, "neighbours": "5 Mg at 2.13 to 2.24 Å", "spin_on_each_atom": {"HSE06": 0.74, "DD-PBE0": 0.822, "r²SCAN": 0.569, "PBEsol": 0.461}, "spin_in_its_sphere_in_HSE06": {"s": 0.011, "p": 0.594}, "isotropic_a_MHz": {"HSE06": -22.4, "DD-PBE0": -25.6, "r²SCAN": -35.6, "PBEsol": -11.0}, "core's_part_of_a_in_HSE06_MHz": 46.4, "axial_b_MHz": {"HSE06": -54.8, "DD-PBE0": -60.4, "r²SCAN": -41.7, "PBEsol": -31.1}, "principal_values_in_HSE06_MHz": [-132, 33.0, 31.8], "axis_of_b_in_HSE06": "0.00 0.05 1.00", "quadrupole_coupling_eQVzz/h_MHz": {"HSE06": -13.8, "DD-PBE0": -15.4, "r²SCAN": -10.1, "PBEsol": -7.16}, "η_in_HSE06": 0.05}, {"nucleus": "¹⁷O", "count": 2, "place_Å": "-2.20 -1.11 0.01", "from_the_nearest_atom_with_the_most_spin_Å": 3.04, "neighbours": "5 Mg at 2.04 to 2.08 Å", "spin_on_each_atom": {"HSE06": 0.114, "DD-PBE0": 0.076, "r²SCAN": 0.157, "PBEsol": 0.148}, "spin_in_its_sphere_in_HSE06": {"s": 0.003, "p": 0.1}, "isotropic_a_MHz": {"HSE06": -6.36, "DD-PBE0": -5.99, "r²SCAN": -10.1, "PBEsol": -3.62}, "core's_part_of_a_in_HSE06_MHz": 7.94, "axial_b_MHz": {"HSE06": -8.55, "DD-PBE0": -5.95, "r²SCAN": -11.1, "PBEsol": -9.24}, "principal_values_in_HSE06_MHz": [-23.5, 3.19, 1.2], "axis_of_b_in_HSE06": "0.93 -0.21 0.30", "quadrupole_coupling_eQVzz/h_MHz": {"HSE06": -1.39, "DD-PBE0": -0.86, "r²SCAN": -1.93, "PBEsol": -1.49}, "η_in_HSE06": 0.53}, {"nucleus": "¹⁷O", "count": 3, "place_Å": "0.00 -5.30 2.06", "from_the_nearest_atom_with_the_most_spin_Å": 2.94, "neighbours": "6 Mg at 2.06 to 2.14 Å", "spin_on_each_atom": {"HSE06": 0.029, "DD-PBE0": 0.023, "r²SCAN": 0.036, "PBEsol": 0.041}, "spin_in_its_sphere_in_HSE06": {"s": 0.001, "p": 0.026}, "isotropic_a_MHz": {"HSE06": -1.02, "DD-PBE0": -1.23, "r²SCAN": -1.95, "PBEsol": -0.55}, "core's_part_of_a_in_HSE06_MHz": 2.09, "axial_b_MHz": {"HSE06": -2.61, "DD-PBE0": -2.25, "r²SCAN": -3.09, "PBEsol": -3.06}, "principal_values_in_HSE06_MHz": [-6.24, 1.62, 1.57], "axis_of_b_in_HSE06": "0.00 0.72 -0.70", "quadrupole_coupling_eQVzz/h_MHz": {"HSE06": -0.73, "DD-PBE0": -0.7, "r²SCAN": -0.75, "PBEsol": -0.69}, "η_in_HSE06": 0.54}, {"nucleus": "¹⁷O", "count": 2, "place_Å": "-2.08 -1.11 4.17", "from_the_nearest_atom_with_the_most_spin_Å": 5.11, "neighbours": "6 Mg at 2.08 to 2.14 Å", "spin_on_each_atom": {"HSE06": 0.029, "DD-PBE0": 0.025, "r²SCAN": 0.034, "PBEsol": 0.038}, "spin_in_its_sphere_in_HSE06": {"s": 0.001, "p": 0.026}, "isotropic_a_MHz": {"HSE06": -1.07, "DD-PBE0": -1.29, "r²SCAN": -1.85, "PBEsol": -0.56}, "core's_part_of_a_in_HSE06_MHz": 2.12, "axial_b_MHz": {"HSE06": -2.64, "DD-PBE0": -2.33, "r²SCAN": -2.86, "PBEsol": -2.75}, "principal_values_in_HSE06_MHz": [-6.35, 1.59, 1.56], "axis_of_b_in_HSE06": "-0.68 0.01 0.73", "quadrupole_coupling_eQVzz/h_MHz": {"HSE06": -0.7, "DD-PBE0": -0.69, "r²SCAN": -0.64, "PBEsol": -0.58}, "η_in_HSE06": 0.48}, {"nucleus": "¹⁷O", "count": 1, "place_Å": "0.00 0.97 4.19", "from_the_nearest_atom_with_the_most_spin_Å": 5.91, "neighbours": "6 Mg at 2.05 to 2.14 Å", "spin_on_each_atom": {"HSE06": 0.028, "DD-PBE0": 0.023, "r²SCAN": 0.035, "PBEsol": 0.04}, "spin_in_its_sphere_in_HSE06": {"p": 0.025}, "isotropic_a_MHz": {"HSE06": -0.86, "DD-PBE0": -1.05, "r²SCAN": -1.85, "PBEsol": -0.56}, "core's_part_of_a_in_HSE06_MHz": 2.06, "axial_b_MHz": {"HSE06": -2.58, "DD-PBE0": -2.23, "r²SCAN": -3.04, "PBEsol": -3.16}, "principal_values_in_HSE06_MHz": [-6.01, 1.74, 1.7], "axis_of_b_in_HSE06": "0.00 0.70 0.71", "quadrupole_coupling_eQVzz/h_MHz": {"HSE06": -0.68, "DD-PBE0": -0.66, "r²SCAN": -0.66, "PBEsol": -0.62}, "η_in_HSE06": 0.47}, {"nucleus": "²⁵Mg", "count": 1, "place_Å": "0.00 -1.11 4.33", "from_the_nearest_atom_with_the_most_spin_Å": 4.8, "neighbours": "6 O at 2.00 to 2.24 Å", "spin_on_each_atom": {"HSE06": 0.006, "DD-PBE0": 0.008, "r²SCAN": 0.004, "PBEsol": 0.005}, "spin_in_its_sphere_in_HSE06": {"s": -0.002, "p": 0.001, "d": 0.002}, "isotropic_a_MHz": {"HSE06": 2.86, "DD-PBE0": 2.77, "r²SCAN": 2.07, "PBEsol": 1.33}, "axial_b_MHz": {"HSE06": -0.38, "DD-PBE0": -0.44, "r²SCAN": -0.28, "PBEsol": -0.23}, "principal_values_in_HSE06_MHz": [3.24, 3.23, 2.11], "axis_of_b_in_HSE06": "0.00 0.02 1.00", "quadrupole_coupling_eQVzz/h_MHz": {"HSE06": 5.01, "DD-PBE0": 6.01, "r²SCAN": 3.14, "PBEsol": 1.81}, "η_in_HSE06": 0.17}], "agreement_between_methods": {"about": "Each is against HSE06. The overlap is 1 − Σ|s − s′|/Σ(|s| + |s′|) over all atoms, and is 1 where their spins are the same. The counts and the mean are over the shells above that have a principal value of 5 MHz or more in HSE06, and the mean is of the changes' sizes, in the principal value whose axis lies nearest to that of HSE06's largest.", "DD-PBE0": {"overlap_of_the_atoms'_spins": 0.93, "shells_with_the_same_sign_of_a": "7 of 7", "same_strongest_shell": true, "mean_change_in_the_largest_principal_value_percent": 10}, "r²SCAN": {"overlap_of_the_atoms'_spins": 0.84, "shells_with_the_same_sign_of_a": "7 of 7", "same_strongest_shell": true, "mean_change_in_the_largest_principal_value_percent": 21}, "PBEsol": {"overlap_of_the_atoms'_spins": 0.73, "shells_with_the_same_sign_of_a": "7 of 7", "same_strongest_shell": true, "mean_change_in_the_largest_principal_value_percent": 22}}, "host_crystal": {"space_group": "Fm-3m", "primitive_cell_Å": ["2.1019 -2.1019 0.0000", "-2.1019 0.0000 -2.1019", "2.1019 2.1019 0.0000"], "supercell_matrix": [[1, 4, 5], [-1, -2, 3], [3, -2, -1]], "nearest_image_Å": 12.6}, "run_times": ["a rough start in PBEsol or PBEsol+U, an HSE06 relaxation, and the couplings in HSE06 and then in the three other methods, in VASP (159 atoms): 3,264 s on 16 vCPUs (Intel Xeon)."]}